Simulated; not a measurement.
{"formula": "HgCdSeS", "space_group": "R3m", "property": "Seebeck coefficient against doping and temperature", "of": {"carriers": "holes"}, "method": {"name": "Boltzmann equation at a constant relaxation time, on r²SCAN's bands with spin–orbit coupling and without rVV10", "program": "The DFT code and BoltzTraP2 26.3.1", "known_error": "In our tests on six undoped semimetals at 300 K, it had the wrong sign in four, and missed the measured coefficients by 9 to 177 μV/K. In later tests with the DFT code on ScAs and WSi₂, whose bands overlap by over 1 eV, it had the right signs, and missed their small coefficients by up to 7 μV/K. In our tests on 18 doped crystals with gaps under 1 eV in r²SCAN, it missed 76 measured coefficients by 24 μV/K in the median, and nine in ten by under 100."}, "notes": ["BoltzTraP2 interpolated the bands from 138 k-points that symmetry leaves distinct, and misses further points near the edges by about 3 meV.", "The undoped values hang on the gap, and the coefficient above all on the assumption that electrons and holes have the same relaxation time.", "Each mass is that of one parabolic band with as many holes and the same conductivity or Seebeck coefficient. Those are of the holes alone, and count the undoped crystal's own among them.", "The values without an axis are for grains of all orientations side by side.", "While one sign of carrier conducts, the coefficient depends on how the relaxation time changes with energy, and not on its length. The second set of values has scattering in proportion to the density of states, which in doped crystals missed measurements by more, nearly always falling short, and sometimes had the wrong sign.", "Doping only moves the Fermi level in the static crystal's bands, which is crude at 10²¹ per cm³. Phonon drag and polarons are left out, and whether the crystal can be so doped or so heated isn't calculated.", "The remaining notes are on the crystal's structure and ground state.", "The ground state's two gaps alone don't show whether spin–orbit coupling has inverted the bands."], "caution": "Some of these results are doubtful; see the notes after them.", "structure": {"cell": {"a": 4.239, "c": 20.782}, "sites": [["Hg", "3a", 0, 0, 0], ["Cd", "3a", 0, 0, 0.4917], ["Se", "3a", 0, 0, 0.6192], ["S", "3a", 0, 0, 0.1227]], "relaxed_in": "r²SCAN+rVV10", "starting_structure": "a calculated one from the Alexandria database"}, "values": {"net_doping_per_cm3": [1e+18, 1e+19, 1e+20, 1e+21], "seebeck_coefficient_microvolt_per_K": {"300 K": [327, 245, 127, 44], "600 K": [-94, 227, 215, 87], "900 K": [-91, 14, 255, 124]}, "seebeck_coefficient_with_scattering_by_density_of_states_microvolt_per_K": {"300 K": [-266, 71, 38, 20], "600 K": [-120, -203, -36, 43], "900 K": [-77, -113, -176, 46]}, "seebeck_coefficient_by_axis_microvolt_per_K": {"a": {"300 K": [339, 243, 126, 43], "600 K": [-72, 248, 215, 85], "900 K": [-72, 46, 257, 120]}, "c": {"300 K": [206, 270, 130, 52], "600 K": [-171, 73, 216, 107], "900 K": [-151, -116, 234, 156]}}, "conductivity_over_relaxation_time_1e18_per_ohm_m_s": {"300 K": [0.065, 0.51, 3.6, 27], "600 K": [0.49, 0.49, 3.3, 27], "900 K": [1.5, 1.1, 3.1, 26]}, "conductivity_over_relaxation_time_by_axis_1e18_per_ohm_m_s": {"a": {"300 K": [0.088, 0.7, 4.9, 37], "600 K": [0.58, 0.64, 4.5, 36], "900 K": [1.7, 1.4, 4.3, 35]}, "c": {"300 K": [0.017, 0.12, 0.97, 7.1], "600 K": [0.32, 0.17, 0.88, 7.5], "900 K": [1.1, 0.68, 0.92, 8.0]}}, "undoped_seebeck_coefficient_microvolt_per_K": {"300 K": -194, "600 K": -121, "900 K": -98}, "undoped_seebeck_coefficient_with_scattering_by_density_of_states_microvolt_per_K": {"300 K": -205, "600 K": -101, "900 K": -73}, "undoped_seebeck_coefficient_by_axis_microvolt_per_K": {"a": {"300 K": -180, "600 K": -106, "900 K": -81}, "c": {"300 K": -251, "600 K": -172, "900 K": -151}}, "undoped_conductivity_over_relaxation_time_1e18_per_ohm_m_s": {"300 K": 0.066, "600 K": 0.6, "900 K": 1.5}, "undoped_conductivity_over_relaxation_time_by_axis_1e18_per_ohm_m_s": {"a": {"300 K": 0.079, "600 K": 0.69, "900 K": 1.7}, "c": {"300 K": 0.041, "600 K": 0.41, "900 K": 1.1}}, "undoped_carriers_of_each_sign_per_cm3": {"300 K": 1e+17, "600 K": 1.4e+18, "900 K": 4.9e+18}, "fermi_level_below_the_valence_band_top_eV": {"300 K": [-0.06, 0.01, 0.09, 0.29], "600 K": [-0.17, -0.08, 0.05, 0.27], "900 K": [-0.24, -0.18, -0.01, 0.25]}, "conductivity_mass_in_electron_masses": {"300 K": [0.49, 0.56, 0.78, 1.0], "600 K": [0.76, 0.77, 0.85, 1.1], "900 K": [0.89, 0.9, 0.93, 1.1]}, "seebeck_mass_in_electron_masses": {"300 K": [0.59, 0.66, 1.0, 1.5], "600 K": [1.0, 1.0, 1.2, 1.5], "900 K": [1.3, 1.3, 1.3, 1.6]}, "highest_power_factor_over_relaxation_time_1e10_W_per_m_K2_s": {"300 K": 6.9, "600 K": 21, "900 K": 40}, "doping_at_that_power_factor_per_cm3": {"300 K": 3e+20, "600 K": 5e+20, "900 K": 1e+21}, "seebeck_coefficient_at_that_power_factor_microvolt_per_K": {"300 K": 83, "600 K": 116, "900 K": 124}, "with_a_coefficient_of_at_least_100_microvolt_per_K": {"highest_power_factor_over_relaxation_time_1e10_W_per_m_K2_s": {"300 K": 6.6}, "doping_at_that_power_factor_per_cm3": {"300 K": 2e+20}, "seebeck_coefficient_at_that_power_factor_microvolt_per_K": {"300 K": 100}}, "gap_of_these_bands_eV": 0.13}, "ground_state": {"method": "r²SCAN+rVV10", "program": "dft", "energy_above_hull_meV_per_atom": 37, "magnetic_order": "none"}, "notes_on_the_results": {"notes": ["The undoped crystal's own electrons and holes change the coefficient by 10 μV/K or more up to 10¹⁸ per cm³ at 300 K, up to 10¹⁹ at 600 K and up to 10²⁰ at 900 K, and the second set's often at heavier doping and lower temperature too. Those values, of which some even have their sign reversed, hang on the gap, and on giving electrons and holes the same relaxation time. r²SCAN usually makes a gap too narrow. HSE06 gives these bands a gap of 0.58 eV.", "The bands have a gap of 0.13 eV, against a gap of 0.21 eV without spin–orbit coupling. A narrow gap or an overlap can change much with the method, and these results with it.", "Within 0.3 eV of their top, the valence bands have maxima at Γ (one valley) and at Γ (one valley, 0.12 eV lower).", "The highest power factor is sought among the dopings of 10¹⁷ to 10²¹ per cm³ that give the coefficient the carriers' own sign, and leave the Fermi level within 0.5 eV of the gap. At 900 K it is still rising at one of those limits. At 300 K its coefficient is under 100 μV/K in size, so the carriers' own conduction of heat would leave a poor thermoelectric.", "The remaining notes are on the crystal's structure and ground state.", "In r²SCAN+rVV10, a gap as narrow as this crystal's is often half the real one, or less."]}, "run_times": {"this_property": ["r²SCAN single point, 2 runs (4 atoms): 6 s (108 k-points) and 12 s (392 k-points) on 4 vCPUs (AMD EPYC).", "r²SCAN single point with band energies, 4 runs (4 atoms, 242 k-points): from 7 s (bands at 12 k-points) to 20 s (bands at 150 k-points) on 4 vCPUs (AMD EPYC), summing to 45 s.", "r²SCAN+SOC single point with band energies, 4 runs (4 atoms, 196 k-points): from 16 s (bands at 12 k-points) to 25 s (bands at 46 k-points) on 4 vCPUs (AMD EPYC), summing to 90 s.", "BoltzTraP2, band interpolation and Boltzmann transport (4 atoms, 8 bands, 138 irreducible k-points): 11 s on 4 vCPUs (Intel Xeon).", "BoltzTraP2, band interpolation and search for valleys (4 atoms, 8 bands, 138 irreducible k-points): 17 s on 4 vCPUs (Intel Xeon).", "Together these used 12 vCPU-minutes."]}}